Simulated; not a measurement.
{"material": "amorphous Si₈₃Zr₁₇ oxynitride with 76% N", "family": "silicate glasses and oxynitrides", "design": {"base": "Si", "second": "Zr", "second_percent": 17, "third": null, "third_percent": 0, "fourth": null, "fourth_percent": 0, "nitrogen": 76}, "nominal_atomic_percent": {"N": 44.97, "O": 14.2, "Si": 33.89, "Zr": 6.94}, "method": "One cell of this glass, which learned potentials quenched from the melt and DFT then relaxed. One cell's values scatter about the glass's. Springs kept the hot anions from pairing. So fast a quench leaves more disorder than a real glass has, and the composition may really crystallise or unmix. VASP then calculated the cells in r²SCAN+rVV10 at one k-point, without spin. A cell counts as relaxed if no force is over 0.15 eV/Å. A learned potential proposes how the ions follow a strain or a field, and directions in which it slides are pinned. That can leave one cell's modulus a fifth too high. The moduli are Voigt's averages, an upper bound. Neighbours are counted within 1.32 times the cation's usual distance to its three nearest anions, and their means are over the cations. The mean bond length averages each kind of bond's median. The formation energy is from the elements' crystals and molecules, whose runs had their own cutoff and k-meshes, with no correction. The electrons' responses are plain r²SCAN's. The spectrum is of independent electrons on a finer mesh, with the empty bands raised by HSE06's shift. Tauc's line is fitted where α is 30,000 to 200,000 per cm, and no gap is given where it ends well below the cells' lowest transitions. The index is at 633 nm, from ε∞ in a finite field, with that spectrum's dispersion.", "check_against_measurements": {"summary": "Against measurements on dense films and bulk glasses of oxides and oxynitrides, this method's mean error, and its root-mean-square error in a change, were: density 1% low and 5% (45 cases); Young's modulus 18% low and 21% (29 cases); index 1% high and 3% (34 cases); dielectric constant κ 3% low and 37% (76 cases); Tauc gap 13% low and 23% (31 cases, and 1 with no value). Over amorphous materials of all sorts, they were 1% high and 2% for 50 bond lengths, and 1% high and 13% for 53 coordination numbers. No formation energy or thermal conductivity was compared.", "properties": {"density": {"bar": "met", "least_change_taken_as_resolved": "12%"}, "Young's modulus": {"bar": "missed, with an error in a change of 21% (23% among films), against a bar of 11% and 64% for predicting no change", "least_change_taken_as_resolved": "26%"}, "refractive index": {"bar": "missed, with an error in a change of 4.1% among films, against a bar of 3.5% and 19% for predicting no change", "least_change_taken_as_resolved": "7%"}, "dielectric constant κ": {"bar": "missed, with an error in a change of 37% (45% among films), against a bar of 15% and 90% for predicting no change", "least_change_taken_as_resolved": "45%"}, "Tauc gap": {"bar": "missed, with an error in a change of 23%, against a bar of 9% and 39% for predicting no change", "least_change_taken_as_resolved": "26%"}, "mean bond length": {"bar": "missed, with an error in a change of 2.7% among films, against a bar of 2% and 22% for predicting no change", "least_change_taken_as_resolved": "4%"}, "mean coordination number": {"bar": "missed, with an error in a change of 13% (15% among films), against a bar of 10% and 69% for predicting no change", "least_change_taken_as_resolved": "17%"}}}, "atoms_in_the_cell": {"N": 44, "O": 14, "Si": 33, "Zr": 7}, "density_g_per_cm3": 3.496, "youngs_modulus_gpa": 183.172, "mean_coordination": 4.275, "mean_bond_length_angstrom": 1.828, "formation_energy_ev_per_atom": -1.581, "static_dielectric_constant": 10.549, "refractive_index": 2.091, "tauc_gap_ev": 3.569, "bulk_modulus_gpa": 144.036, "shear_modulus_gpa": 71.104, "electronic_dielectric_constant": 4.201, "hse06_gap_between_levels_at_gamma_ev": 3.725, "failures": [], "structure_from_the_learned_potential": {"cubic_cell_side_angstrom": 10.472, "positions_angstrom": {"N": [[1.172, 0.561, 8.264], [10.077, 9.622, 2.545], [0.674, 6.003, 6.978], [0.601, 7.512, 1.101], [6.739, 1.108, 0.748], [4.817, 4.214, 7.279], [7.147, 5.502, 8.185], [1.059, 5.514, 9.761], [5.235, 6.993, 6.636], [3.557, 8.029, 4.799], [7.706, 5.852, 5.74], [9.864, 2.156, 6.951], [3.943, 0.538, 4.36], [5.425, 3.181, 1.093], [5.506, 4.548, 4.499], [10.142, 4.556, 1.76], [0.752, 7.189, 3.769], [6.11, 7.09, 3.669], [4.802, 8.699, 2.38], [4.427, 1.506, 7.138], [9.006, 0.657, 9.437], [7.487, 8.846, 0.187], [3.559, 3.007, 9.451], [5.644, 9.813, 6.187], [9.387, 1.886, 2.756], [0.265, 4.323, 5.045], [3.01, 5.273, 5.642], [7.451, 10.13, 3.324], [8.721, 7.033, 2.512], [1.955, 3.335, 7.417], [1.196, 8.243, 8.746], [1.972, 1.315, 5.66], [3.269, 9.49, 7.038], [3.152, 6.334, 8.24], [3.022, 3.318, 3.687], [2.235, 9.337, 2.999], [0.943, 9.02, 5.887], [1.203, 10.104, 0.405], [7.64, 4.673, 3.125], [6.276, 10.222, 8.961], [7.19, 1.477, 7.216], [4.96, 5.441, 10.228], [7.544, 2.834, 5.108], [5.966, 1.987, 3.286]], "O": [[8.395, 3.137, 0.596], [5.222, 7.818, 9.362], [6.692, 3.471, 9.327], [7.414, 8.04, 7.863], [7.615, 5.574, 0.488], [3.603, 5.976, 3.042], [4.078, 0.677, 1.761], [9.461, 0.393, 4.816], [0.329, 2.179, 0.216], [8.958, 8.207, 5.201], [1.53, 1.298, 2.828], [2.749, 4.251, 0.937], [2.959, 7.531, 0.191], [9.175, 9.972, 7.136]], "Si": [[5.4, 1.599, 1.773], [4.045, 6.786, 9.648], [4.481, 8.512, 6.209], [10.185, 7.883, 2.499], [1.417, 6.518, 8.418], [8.553, 5.448, 1.879], [2.592, 1.797, 4.037], [1.146, 10.312, 2.161], [6.92, 6.715, 7.053], [3.783, 4.661, 4.196], [9.738, 2.894, 1.454], [4.079, 5.725, 6.917], [6.624, 5.178, 9.723], [6.617, 8.573, 9.191], [6.787, 5.732, 4.282], [3.5, 0.486, 6.069], [1.623, 9.398, 7.516], [5.832, 0.466, 7.526], [1.07, 1.827, 7.039], [4.477, 7.388, 3.436], [3.775, 2.982, 7.784], [9.753, 9.472, 5.729], [1.87, 8.375, 4.433], [6.618, 3.424, 3.772], [1.486, 4.671, 6.193], [0.265, 0.635, 9.805], [6.889, 2.717, 0.283], [9.007, 0.28, 3.178], [7.505, 0.026, 10.171], [4.213, 3.961, 0.219], [3.848, 9.967, 2.919], [1.489, 8.404, 10.453], [8.789, 0.995, 7.681]], "Zr": [[9.887, 6.36, 5.336], [6.519, 0.758, 4.835], [1.565, 3.633, 9.66], [9.564, 2.699, 4.826], [6.808, 3.74, 6.984], [6.979, 8.45, 2.268], [1.459, 5.724, 1.643]]}}, "structure_relaxed_by_dft": {"cubic_cell_side_angstrom": 10.455, "positions_angstrom": {"N": [[1.171, 0.559, 8.246], [10.063, 9.6, 2.539], [0.674, 6.017, 6.927], [0.594, 7.488, 1.101], [6.765, 1.114, 0.768], [4.824, 4.204, 7.251], [7.154, 5.513, 8.182], [1.001, 5.507, 9.705], [5.231, 6.982, 6.616], [3.544, 8.012, 4.808], [7.674, 5.813, 5.735], [9.844, 2.158, 6.95], [3.924, 0.546, 4.338], [5.427, 3.177, 1.083], [5.475, 4.529, 4.439], [10.142, 4.55, 1.781], [0.756, 7.16, 3.759], [6.096, 7.081, 3.667], [4.797, 8.692, 2.383], [4.413, 1.502, 7.146], [9.007, 0.651, 9.434], [7.482, 8.821, 0.185], [3.558, 3.015, 9.44], [5.604, 9.82, 6.185], [9.363, 1.88, 2.753], [0.255, 4.295, 5.048], [3.007, 5.258, 5.621], [7.433, 10.09, 3.316], [8.703, 7.013, 2.535], [1.958, 3.344, 7.417], [1.183, 8.23, 8.725], [1.984, 1.333, 5.657], [3.253, 9.471, 7.034], [3.144, 6.333, 8.214], [2.977, 3.324, 3.632], [2.238, 9.299, 2.988], [0.943, 9.033, 5.866], [1.213, 10.077, 0.402], [7.626, 4.649, 3.123], [6.269, 10.214, 8.962], [7.185, 1.492, 7.234], [4.963, 5.445, 10.204], [7.51, 2.789, 5.097], [5.952, 1.955, 3.276]], "O": [[8.418, 3.14, 0.571], [5.207, 7.819, 9.326], [6.699, 3.478, 9.315], [7.4, 8.043, 7.833], [7.61, 5.572, 0.507], [3.572, 5.983, 3.032], [4.066, 0.678, 1.727], [9.415, 0.383, 4.807], [0.348, 2.169, 0.233], [8.937, 8.172, 5.214], [1.529, 1.278, 2.821], [2.747, 4.303, 0.914], [2.942, 7.5, 0.187], [9.157, 9.957, 7.135]], "Si": [[5.391, 1.595, 1.757], [4.035, 6.777, 9.621], [4.464, 8.498, 6.215], [10.164, 7.863, 2.502], [1.399, 6.508, 8.386], [8.554, 5.428, 1.894], [2.585, 1.797, 4.031], [1.153, 10.278, 2.152], [6.911, 6.709, 7.036], [3.76, 4.648, 4.173], [9.74, 2.89, 1.461], [4.075, 5.715, 6.896], [6.627, 5.186, 9.717], [6.608, 8.567, 9.17], [6.761, 5.713, 4.265], [3.514, 0.477, 6.056], [1.613, 9.391, 7.505], [5.823, 0.487, 7.534], [1.071, 1.836, 7.032], [4.462, 7.384, 3.44], [3.772, 2.984, 7.78], [9.73, 9.445, 5.731], [1.866, 8.357, 4.431], [6.598, 3.399, 3.761], [1.489, 4.664, 6.183], [0.28, 0.627, 9.791], [6.904, 2.72, 0.289], [8.987, 0.272, 3.158], [7.506, 0.026, 10.166], [4.215, 3.965, 0.215], [3.837, 9.962, 2.897], [1.476, 8.376, 10.429], [8.776, 0.998, 7.685]], "Zr": [[9.846, 6.31, 5.311], [6.528, 0.74, 4.816], [1.551, 3.654, 9.657], [9.537, 2.673, 4.82], [6.814, 3.739, 7.008], [6.965, 8.421, 2.254], [1.472, 5.734, 1.697]]}}, "run_times": ["melt and quench on the learned potential PET-MAD-S 1.6 (with VASP's single points, to correct its pressure), 6 runs (98 atoms): 4,799 to 6,306 s each on 4 vCPUs (AMD EPYC).", "r²SCAN+rVV10 relaxation in VASP, 6 runs (98 atoms): 204 to 442 s each on 16 vCPUs (AMD EPYC, Intel Xeon).", "r²SCAN response to a field in VASP, 4 runs (98 atoms): 706 to 1,336 s each on 16 vCPUs (AMD EPYC, Intel Xeon).", "r²SCAN+rVV10 force constants in VASP, 4 runs (98 atoms): 330 to 584 s each on 16 vCPUs (AMD EPYC).", "r²SCAN+rVV10 elastic constants in VASP, 6 runs (98 atoms): 629 to 1,183 s each on 16 vCPUs (AMD EPYC).", "HSE06 levels in VASP, 4 runs (98 atoms): 86 to 230 s each on 16 vCPUs (AMD EPYC).", "r²SCAN optical spectrum in VASP, 4 runs (98 atoms): 420 to 668 s each on 16 vCPUs (AMD EPYC, Intel Xeon)."]}